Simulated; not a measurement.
{"formula": "VCrNiPt", "space_group": "Pmmm", "property": "electric field gradients and quadrupole couplings", "method": {"name": "r²SCAN", "program": "our DFT code", "known_error": "These runs use our DFT code's usual PAW data, as the ground state did."}, "notes": ["The gradients are for atoms at rest. Vzz is the tensor's principal value of largest size. A coupling is the size of eQVzz/h, for the isotope's tabulated quadrupole moment Q (Stone, IAEA, INDC(NDS)-0833, 2021).", "Spin–orbit coupling is left out, which can move the gradients at and beside Pt. In our tests it moved some heavy elements' by next to nothing, and Bi's in Bi₂Se₃ by over half.", "We haven't compared a gradient at Pt with measurement, so the known error doesn't cover it.", "The gradients are those of the magnetic state, whose order, uneven filling of the orbitals or slight distortion can give a site a gradient or an asymmetry that the structure's symmetry forbids. Where it makes a site's atoms differ, the largest is given. An NQR line leaves out the hyperfine field of that order, which would split it.", "The remaining notes are on the crystal's structure and ground state.", "r²SCAN puts the magnetic metals Cr, Fe and Co too low in energy beside many of their compounds, so one that has been made can seem unstable, most of all where that element is among its competing phases.", "r²SCAN can give a metal moments that are too large, or that the real one lacks, and can choose the wrong order."], "caution": "Some of these results are doubtful; see the notes after them.", "structure": {"cell": {"a": 3.687, "b": 3.721, "c": 3.801}, "sites": [["V", "1a", 0, 0, 0], ["Cr", "1f", 0.5, 0.5, 0], ["Ni", "1g", 0, 0.5, 0.5], ["Pt", "1d", 0.5, 0, 0.5]], "relaxed_in": "r²SCAN", "starting_structure": "a calculated one from the Alexandria database"}, "values": {"sites": {"V": {"Vzz_1e21_V_per_m2": 2.16, "asymmetry": 0.59, "isotope": "51V", "quadrupole_coupling_size_MHz": 2.72, "highest_NQR_line_MHz": 0.561}, "Cr": {"Vzz_1e21_V_per_m2": 1.35, "asymmetry": 0.53, "isotope": "53Cr", "quadrupole_coupling_size_MHz": 4.91, "highest_NQR_line_MHz": 2.57}, "Ni": {"Vzz_1e21_V_per_m2": -0.55, "asymmetry": 0.48, "isotope": "61Ni", "quadrupole_coupling_size_MHz": 2.14, "highest_NQR_line_MHz": 1.11}, "Pt": {"Vzz_1e21_V_per_m2": 4.41, "asymmetry": 0.56, "Vzz_axis": "along a"}}}, "ground_state": {"method": "r²SCAN", "program": "our DFT code", "energy_above_hull_meV_per_atom": 52, "magnetic_order": "ferrimagnetic"}, "notes_on_the_results": {"notes": ["By Löwdin's projections in our DFT code, Pt's d orbitals hold 8.92 electrons, and dxy + dx²−y² − (dxz + dyz)/2 − dz² is 0.00, with z along the axis of Vzz. These counts move charge from anions to cations, so they compare only between sites with like neighbours, and to about 0.03 electron. A positive imbalance makes Vzz more positive, but uneven p orbitals, which aren't counted, often outweigh it.", "The gradient at Pt is what is left of large parts that cancel.", "The gradient at Ni is less sure than the known error says. In our repeats of gradients over 0.3 × 10²¹ V/m² that passed our other checks, our DFT code's and VASP's sizes differed by over a quarter at 17 of 48 sites of Ni, against 4% of the sites of most other elements.", "At V, Cr and Ni, a coarser mesh of k-points may change the gradient by up to a quarter, or by 0.04 × 10²¹ V/m² where it is small."]}, "run_times": {"this_property": ["Our DFT code, r²SCAN single point with electric field gradients (4 atoms, 18,522 k-points, spin-polarised): 5.3 min on 16 vCPUs (Intel Xeon).", "Our DFT code, r²SCAN single point with electric field gradients on a coarser k-mesh as a check (4 atoms, 7,260 k-points, spin-polarised): 76 s on 16 vCPUs (Intel Xeon).", "Our DFT code, r²SCAN single point (4 atoms, 4,056 k-points, spin-polarised): 70 s on 16 vCPUs (AMD EPYC).", "Together these used 2.1 vCPU-hours."]}}